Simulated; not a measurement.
{"formula": "NaNO2", "space_group": "Imm2", "property": "the electronic and static permittivities, Born charges and optical vibrations at Γ", "method": {"name": "the dielectric response, starting from the crystal as relaxed in PBE0", "program": "our DFT code", "run_in": "PBE0", "as_run": ["Our DFT code calculated the response to a field and the vibrations at Γ by perturbation theory in PBE0, for the relaxed crystal."], "by_quantity": ["birefringence: PBE0, of the electrons alone, at long wavelengths; in size", "refractive index: PBE0, of the electrons alone, at long wavelengths"], "in_general": "Perturbation theory gives the electronic permittivity and, except in most magnets, the Born charges. Where it can't take the ground state's functional, another stands in. Harmonic vibrations give the ions' part. Against measurements, r²SCAN's electronic permittivity was typically 5% off (HSE06's 2%), at worst 31% high or 66% low, and the top frequency 3%. Across 120 crystals, r²SCAN's static permittivity was typically 4% off below 20, and 21% above. Our DFT code gives the electrons' response and force constants. A repeat uses VASP. Our own scripts take slopes where runs give only forces or Berry phases, impose symmetry and sum rules, find the modes, and apply Gonze and Lee's formulas."}, "notes": ["Our DFT code calculated the response to a field and the vibrations at Γ by perturbation theory in PBE0, for the relaxed crystal."], "structure": {"cell": {"a": 3.592, "b": 5.401, "c": 5.566}, "sites": [["Na", "2a", 0, 0, 0], ["N", "2a", 0, 0, 0.4642], ["O", "4d", 0, 0.1939, 0.5846]], "relaxed_in": "PBE0", "starting_structure": "a measured one from the Crystallography Open Database"}, "values": {"electronic_permittivity": 2.07, "static_permittivity": 5.0, "refractive_index": 1.44, "birefringence": 0.261, "lowest_optical_vibration_at_Γ_in_cm⁻¹": 123, "highest_vibration_at_Γ_without_the_longitudinal_shift_in_cm⁻¹": 1429, "highest_vibration_at_Γ_with_the_longitudinal_shift_in_cm⁻¹": 1476}, "notes_on_the_results": {"notes": ["Electronic permittivity ε∞, with the ions held: 1.75 along a, 2.51 along b and 1.96 along c, with a mean of 2.07. Well below the gap and above the vibrations, the mean gives a refractive index of 1.440, and the birefringence is 0.261.", "Born charges in e, as means over directions: Na +1.12, N +0.95 (principal values −0.11, +0.22 and +2.72), O −1.03 (principal values −2.12, −0.51 and −0.47). For a shift and a field along c they are +1.08, +0.22 and −0.65.", "Static permittivity, with the ions free and the cell held: 4.70 along a, 6.55 along b and 3.81 along c, with a mean of 5.02. Of the 2.94 that the ions add to the mean, 0.92 comes from the vibration at 144 cm⁻¹ (kinetic energy 65% Na, 21% N and 14% O), 0.63 from that at 164 cm⁻¹ (50% O, 34% Na and 16% N) and 0.61 from that at 198 cm⁻¹ (67% Na and 24% O). The polar vibrations' mean frequency, weighted by what each adds and taken over inverse squares, is 171 cm⁻¹.", "Optical vibrations at Γ, without the longitudinal shift, in cm⁻¹: 123, 144*, 164*, 184*, 198*, 259*, 861*, 1335*, 1429*. Those marked * are infrared-active. The lowest one's kinetic energy is 100% O, and the highest one's 51% N and 49% O. With the field that a long polar wave brings, the highest frequency in any direction is 1476 cm⁻¹, and that vibration's kinetic energy is 61% N and 39% O."]}, "run_times": {"this_calculation": ["Our DFT code, PBE0 DFPT Γ-point phonons with their ground state (4 atoms, 192 k-points): 3.4 min on 16 vCPUs (Intel Xeon).", "Our DFT code, PBE0 single point (4 atoms, 45 k-points): 16 s on 16 vCPUs (AMD EPYC).", "Our DFT code, PBE0 DFPT permittivity and Born charges with their ground state (4 atoms, 45 k-points): 75 s on 16 vCPUs (AMD EPYC).", "Together these used 78 vCPU-minutes."]}}